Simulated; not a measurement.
{"formula": "Ti2Mo3Si4", "space_group": "Pnma", "property": "electric field gradients and quadrupole couplings", "method": {"name": "r²SCAN", "program": "dft", "known_error": "In our tests on 74 crystals, 83 quadrupole couplings of various elements lay typically 10% from the measured ones, and within 25% four times in five, though small ones can be far off."}, "notes": ["The gradients are for atoms at rest. Vzz is the tensor's principal value of largest size. A coupling is the size of eQVzz/h, for the isotope's tabulated quadrupole moment Q (Stone, IAEA, INDC(NDS)-0833, 2021). A site's number counts its element's sites in the structure's order."], "caution": "The crystal's structure or ground state is in some doubt; see the notes after the results.", "values": {"sites": {"Ti": {"Vzz_1e21_V_per_m2": -0.86, "asymmetry": 0.4, "Vzz_axis": "at 86° to its shortest bond (to Si)", "isotope": "49Ti", "quadrupole_coupling_size_MHz": 5.11, "highest_NQR_line_MHz": 1.08}, "Mo1": {"Vzz_1e21_V_per_m2": 4.13, "asymmetry": 0.72, "isotope": "95Mo", "quadrupole_coupling_size_MHz": 2.19, "highest_NQR_line_MHz": 0.608}, "Mo2": {"Vzz_1e21_V_per_m2": -6.49, "asymmetry": 0.61, "isotope": "95Mo", "quadrupole_coupling_size_MHz": 3.45, "highest_NQR_line_MHz": 0.974}, "Si1": {"Vzz_1e21_V_per_m2": 2.2, "asymmetry": 0.62}, "Si2": {"Vzz_1e21_V_per_m2": -3.93, "asymmetry": 0.5}, "Si3": {"Vzz_1e21_V_per_m2": -3.32, "asymmetry": 0.56}}}, "structure": {"cell": {"a": 6.398, "b": 12.401, "c": 6.629}, "sites": [["Ti", "8d", 0.0078, 0.0896, 0.1718], ["Mo", "4c", 0.1641, 0.25, 0.4883], ["Mo", "8d", 0.1716, 0.6235, 0.3357], ["Si", "4c", 0.0297, 0.25, 0.8882], ["Si", "4c", 0.2998, 0.25, 0.1466], ["Si", "8d", 0.1707, 0.0423, 0.5368]], "relaxed_in": "r²SCAN", "starting_structure": "a guess, made by putting other elements into another crystal's structure, and relaxing or resizing it with learned potentials"}, "ground_state": {"method": "r²SCAN", "program": "dft", "energy_above_hull_meV_per_atom": 11, "magnetic_order": "none"}, "notes_on_the_results": {"notes": ["At Mo1, Mo2, Si1, Si2 and Si3, a coarser mesh of k-points may change the gradient by up to a quarter, or by 0.04 × 10²¹ V/m² where it is small.", "The remaining notes are on the crystal's structure and ground state.", "Learned potentials relaxed some other structures of this formula and put them higher, and DFT didn't calculate them, so one may still be lower."]}, "run_times": {"this_property": ["r²SCAN single point with electric field gradients, 2 runs (36 atoms): 21 s (100 k-points) and 39 s (192 k-points) on 16 vCPUs (Intel Xeon)."]}}